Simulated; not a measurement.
{"formula": "FeB2", "space_group": "Pnma", "property": "elastic stiffness", "method": {"name": "r²SCAN, from the stresses under strains of about 1% with the atoms relaxed, at 0 K", "program": "dft", "known_error": "In our tests of r²SCAN on semiconductors and insulators without moments, the bulk modulus was typically 6% from the measured one (167 crystals), and the shear modulus 4%, mostly too high (57)."}, "notes": ["The constants are the independent ones, in Voigt's notation, with x along a and y in the plane of a and b.", "The first three moduli are a polycrystal's, as Hill's means of Reuss's and Voigt's bounds, and they give the sound speeds and the Debye temperature. The hydrostatic bulk modulus is a single crystal's, in the limit of zero pressure. The minimum conductivity is Cahill's estimate of what vibrations alone would carry in the same solid fully disordered, at high temperature, and isn't the crystal's.", "An elastically stable crystal can still have unstable vibrations.", "The remaining notes are on the crystal's structure and ground state.", "r²SCAN puts the magnetic metals Cr, Fe and Co too low in energy beside many of their compounds, so one that has been made can seem unstable, most of all where that element is among its competing phases.", "In an intermetallic compound, boride, carbide or silicide of a transition metal, the gap in r²SCAN can be too wide as well as too narrow."], "structure": {"cell": {"a": 4.788, "b": 4.775, "c": 3.714}, "sites": [["Fe", "4c", 0.0194, 0.25, 0.1248], ["B", "8d", 0.1615, 0.0687, 0.607]], "relaxed_in": "r²SCAN", "starting_structure": "a calculated one from the Materials Project"}, "values": {"bulk_modulus_GPa": 327, "shear_modulus_GPa": 255, "young_modulus_GPa": 608, "poisson_ratio": 0.19, "elastically_stable": true, "elastic_constants_GPa": {"C11": 637, "C12": 181, "C13": 152, "C22": 774, "C23": 133, "C33": 616, "C44": 298, "C55": 224, "C66": 243}, "density_g_per_cm3": 6.06, "hydrostatic_bulk_modulus_GPa": 325, "bulk_modulus_bounds_GPa": [325, 329], "shear_modulus_bounds_GPa": [253, 257], "universal_anisotropy_index": 0.08, "bulk_over_shear_modulus": 1.28, "young_moduli_along_x_y_z_GPa": [570, 709, 568], "linear_compressibilities_along_x_y_z_per_TPa": [1.05, 0.84, 1.18], "longitudinal_sound_speed_km_per_s": 10.5, "transverse_sound_speed_km_per_s": 6.49, "mean_sound_speed_km_per_s": 7.16, "debye_temperature_K": 1110, "minimum_lattice_thermal_conductivity_W_per_m_K": 3.5}, "ground_state": {"method": "r²SCAN", "program": "dft", "energy_above_hull_meV_per_atom": 40, "magnetic_order": "none"}, "run_times": {"this_property": ["r²SCAN relaxation in a fixed cell for the elastic constants, 6 runs (12 atoms, 588 k-points, 4 steps): 32 to 96 s each on 4 vCPUs, summing to 5.6 min."]}}